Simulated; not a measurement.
{"formula": "Hf2RhCu", "space_group": "P4/mmm", "property": "optical response and colour of a metal", "method": {"name": "r²SCAN", "program": "dft", "known_error": "In our tests on 21 metals, its reflectance near 633 nm missed the measured one by 4 percentage points in the median, but by 19 to 28 in copper, TiN and AuAl₂, and in an earlier test by 38 in VN."}, "notes": ["The spectrum is that of independent particles, without local fields or spin–orbit coupling. The free electrons' damping isn't calculated, but taken as 0.1 eV. The transitions between bands are smeared by 0.1 eV, and their lifetimes, which would smooth peaks and dips, are left out.", "A reflectance is a flat surface's at normal incidence, and the colour is that of its mirror reflection in daylight. They and ε are means over polarisations. The film is free-standing and has that mean ε, and the sunlight is AM1.5G. The sphere is far smaller than the wavelength, and a value for a range is a mean over photon energy. The dip is the lowest clear local minimum from 390 to 750 nm, and its place is only rough.", "r²SCAN puts the filled d bands of Cu too high, so any transitions from them begin too low, in a true metal by some tenths of an eV.", "The lowest plasmon is taken as the first energy at which ε₁ rises through zero with an ε₂ under 2, or under 5 if that zero is sharp. The strongest peak of energy loss can lie far higher. Over 8 eV ε₁ often grazes zero, so the plasmon can be many eV wide, and another zero could have counted. Its energy hasn't been tested against measurement."], "values": {"unscreened_plasma_energy_of_free_electrons_eV": 5.2, "least_unscreened_plasma_energy_over_polarisations_eV": 4.35, "polarisation_of_plasmon_and_onset": "across c", "lowest_plasmon_eV": 13.48, "interband_onset_eV": null, "reflectance_percent": {"450 nm": 37, "550 nm": 50, "633 nm": 57, "650 nm": 58}, "permittivity_at_633_nm": {"ε1": -5.6, "ε2": 13}, "dip_in_reflectance": {"wavelength_nm": 400, "reflectance_percent": 32}, "interband_ε2": {"0.5 eV": 46, "0.75 eV": 26, "1 eV": 27, "1.25 eV": 23, "1.5 eV": 24, "2 eV": 13, "3 eV": 7.5, "5 eV": 11}, "plasmonic_quality_−ε1/ε2_at_633_nm": 0.41, "colour_CIELAB": {"L*": 76, "a*": -1, "b*": 14, "C*": 14}, "sunlight_absorbed_by_an_opaque_piece_percent": 41, "daylight_through_a_10_nm_film_percent": 35, "width_of_hyperbolic_range_eV": 0.0, "absorption_of_a_small_sphere_in_water_um2_per_um3": {"400 to 700 nm": 22, "700 to 1350 nm": 5.6}, "mean_interband_ε2_from_800_to_2500_nm": 27}, "structure": {"cell": {"a": 3.236, "c": 6.477}, "sites": [["Hf", "2g", 0, 0, 0.2519], ["Rh", "1c", 0.5, 0.5, 0], ["Cu", "1d", 0.5, 0.5, 0.5]], "relaxed_in": "r²SCAN", "starting_structure": "a calculated one from the Alexandria database"}, "ground_state": {"method": "r²SCAN", "program": "dft", "energy_above_hull_meV_per_atom": 67, "magnetic_order": "none"}, "notes_on_the_results": {"notes": ["The free electrons' plasma energy is 5.20 eV (5.6 across c and 4.3 along c). The plasmon is given for light polarised across c, where the crystal conducts best. That polarisation's ε₁ first rises through zero at 2.56 eV, but with an ε₂ of 9.1 that is too damped to count as a plasmon. The lowest zero that is sharp, or has little loss, is the plasmon at 13.48 eV.", "Up to 8 eV, the mean ε₂ of the transitions between bands has a local peak of 16 at 4.6 eV. For light polarised across c, the ε₂ of the transitions between bands is already over 1 at 0.3 eV, the lowest energy that is looked at, so no onset is given. A clear window, in which it stays under 1 just above the plasmon, is looked for only where the plasmon lies under 5 eV.", "At 633 nm, by axis, ε is −3.8 + 12i across c and −9.1 + 16i along c. Depending on the polarisation, it reflects 53% across c and 64% along c, a contrast of 11 points.", "Between 0.5 and 5 eV, a small sphere of it in water absorbs with its most prominent peak at 2.68 eV, where its cross-section for each volume is 29 μm² per μm³ and ε is −1.3 + 7.2i for the polarisation that absorbs most. By 5 eV that cross-section has risen further, to 44. The sphere's plasmon needs ε₁ near −3.5 and a small ε₂.", "From 0.87 eV to 1.41 eV, ε₁ is negative for one polarisation and positive for another, and that is the widest of several such stretches. But to count as hyperbolic it has to be larger in size than ε₂ in both, and no such range is 0.05 eV wide. Within that stretch it comes nearest at 1.00 eV, where ε is −27 + 28i across c and 6.2 + 33i along c."]}, "run_times": {"this_property": ["r²SCAN single point with independent-particle optics (4 atoms, 968 k-points, 484-point k-mesh for the optics, 82 bands, k·p interpolation between the k-points): 74 s on 4 vCPUs (Intel Xeon)."]}}